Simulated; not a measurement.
{"formula": "DyVO4", "space_group": "I4_1/amd", "property": "the elastic constants, and the bulk, shear and Young's moduli", "method": {"name": "small strains, starting from the crystal as relaxed in PBEsol", "program": "our DFT code", "run_in": "PBEsol", "as_run": ["Our DFT code strained the relaxed crystal, in PBEsol."], "in_general": "The cell is strained slightly along each independent direction, its atoms are relaxed, and the elastic constants are read from the stresses, in the ground state's own method and magnetic order. The moduli are Hill's means for a dense polycrystal at 0 K. They say how a perfect crystal gives at first, and nothing of when it yields or breaks. Our DFT code, VASP or ABINIT gives the forces and stresses, and our own scripts fit the constants to them. Outside our DFT code they also relax the atoms, and they correct VASP's stress for its cutoff.", "caveats": ["Our PAW files hold the 4f electrons of Dy in the core, as those of a trivalent ion, so its 4f moments and levels are left out unless a method treats that shell by name."]}, "notes": ["Our DFT code strained the relaxed crystal, in PBEsol."], "caution": "Some of these results are doubtful; see the notes after them.", "values": {"bulk_modulus_in_GPa": 143, "shear_modulus_in_GPa": 52, "Young's_modulus_in_GPa": 139}, "structure": {"origin_choice": 2, "cell": {"a": 7.108, "c": 6.229}, "sites": [["Dy", "4a", 0, 0.75, 0.125], ["V", "4b", 0, 0.25, 0.375], ["O", "16h", 0, 0.0655, 0.1997]], "relaxed_in": "PBEsol", "starting_structure": "a measured one from the Crystallography Open Database"}, "notes_on_the_results": {"notes": ["Elastic constants in GPa (atoms relaxed under strains of about 1%, x along a and y in the plane of a and b): C₁₁ = 258, C₁₂ = 51.4, C₁₃ = 89.2, C₃₃ = 327, C₄₄ = 46.3, C₆₆ = 17.3.", "A polycrystal, by Hill's mean: bulk modulus 143 GPa, shear modulus 52.1 GPa, Young's modulus 139 GPa, Poisson's ratio 0.34. The crystal is so anisotropic that the mean is only a rough guide, since Reuss's and Voigt's bounds put the shear modulus between 41.4 and 62.8 GPa."]}, "run_times": {"this_calculation": ["Our DFT code, PBEsol relaxation in a fixed cell for the elastic constants, 4 runs (12 atoms, 5×5×5 k-mesh): from 12 s (4 steps) to 38 s (6 steps) on 4 vCPUs, summing to 94 s."]}}